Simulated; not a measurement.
{"formula": "HoWB4", "space_group": "Pbam", "property": "lattice thermal conductivity", "of": {"temperature_K": 300}, "method": {"name": "the phonons' Boltzmann equation with three-phonon, four-phonon and isotope scattering, and wave-like tunnelling between branches, on forces from r²SCAN", "program": "Our DFT code, phono3py 4.13 and FourPhonon 1.3, with our own scripts for the force constants", "known_error": "In our test of r²SCAN near 300 K on 44 crystals that are bonded in three dimensions, it lay typically 13% above single crystals' measured values and 50% above polycrystals', and one in ten was off by a factor of 2."}, "notes": ["The conductivity is a mean over directions, for the perfect lattice as it is at 0 K, whether or not that survives to this temperature.", "The force constants were fitted to the forces in 58 randomly displaced supercells, with Born charges found by perturbation theory in our DFT code with r²SCAN.", "The strongest bonds set the cubic forces' share, which says little of a loosely held atom.", "The carriers' medians are weighted by the heat that each mode carries, and that of the free path needn't be the product of the other two. These medians follow whichever modes still carry the heat, so more scattering can raise them.", "Branches are counted from the lowest at each wavevector.", "The phonons' mesh has 273 wavevectors, and a listed mode's share of the heat is that of all its equivalent wavevectors together. The modes nearest Γ also stand for the longer waves that the mesh misses, so their shares, and those of the lowest frequencies, depend on the mesh.", "Tunnelling between branches is in the conductivity, and is left out of the shares of the heat and of the medians.", "The grains' walls are taken to scatter every phonon. The values by axis within one grain include tunnelling.", "The crystal is taken as perfectly ordered, and any mixing of its elements on one kind of site, as in a solid solution, would usually lower the conductivity, and greatly if their masses differ widely.", "The 4f levels of Ho, which scatter phonons and hold heat in a real crystal, are left out.", "Wavevectors q are in the reciprocal axes of the conventional cell.", "Our tests of these vibrations against measurement had no crystal with a partly filled 4f shell in the core.", "The values leave out spin–orbit coupling.", "The remaining notes are on the crystal's structure and ground state.", "Ho is calculated as trivalent, with its 4f electrons held in the core, so their moment and levels are left out. Its PAW file is pslibrary's, regenerated with an added f projector that was set by agreement with VASP.", "In an intermetallic compound, boride, carbide or silicide of a transition metal, the gap in r²SCAN can be too wide as well as too narrow.", "The ground state's values with spin–orbit coupling are our DFT code's without it, plus the changes that VASP finds in r²SCAN, since our DFT code can't add it with our PAW files that hold 4f electrons in the core."], "structure": {"cell": {"a": 6.009, "b": 11.61, "c": 3.608}, "sites": [["Ho", "4g", 0.1275, 0.1493, 0], ["W", "4g", 0.1303, 0.4159, 0], ["B", "4h", 0.0236, 0.6935, 0.5], ["B", "4h", 0.114, 0.5475, 0.5], ["B", "4h", 0.1335, 0.9681, 0.5], ["B", "4h", 0.213, 0.8136, 0.5]], "relaxed_in": "r²SCAN", "starting_structure": "a calculated one from the Materials Project"}, "values": {"conductivity_W_per_m_K": 39, "conductivity_by_axis_W_per_m_K": {"a": 38, "b": 33, "c": 46}, "isotopically_pure_conductivity_W_per_m_K": 41, "conductivity_in_100_nm_grains_W_per_m_K": 13, "conductivity_by_axis_within_one_100_nm_grain_W_per_m_K": {"a": 14, "b": 11, "c": 14}, "frequency_below_which_heat_is_carried_in_100_nm_grains_cm-1": {"50%": 107, "90%": 193}, "percent_of_heat_by_the_lowest_three_branches_in_100_nm_grains": 48, "lattice_thermal_diffusivity_mm2_per_s": 15, "isochoric_heat_capacity_MJ_per_m3_K": 2.6, "heat_carriers": {"median_free_path_nm": 250, "median_speed_km_per_s": 3.8, "median_lifetime_ps": 65, "percent_of_heat_capacity_that_carries_half_the_heat": 0.9}, "frequency_below_which_heat_is_carried_cm-1": {"50%": 86, "90%": 141}, "percent_of_heat_by_frequency_cm-1": {"0 to 60": 24, "60 to 80": 20, "80 to 100": 22, "100 to 120": 17, "120 to 140": 7, "140 to 160": 4, "160 to 180": 2, "over 180": 4}, "percent_of_heat_by_branch": {"1": 21, "2": 19, "3": 28, "4": 6, "5": 8, "6": 2, "7 to 72": 15}, "modes_that_carry_the_most_heat": [{"branch": 3, "at": "q = (0, 0, 1/13)", "equivalent_wavevectors": 2, "frequency_cm-1": 46, "speed_km_per_s": 6.3, "lifetime_ps": 340, "percent_of_heat": 6.4}, {"branch": 3, "at": "q = (0, 0, 2/13)", "equivalent_wavevectors": 2, "frequency_cm-1": 89, "speed_km_per_s": 5.6, "lifetime_ps": 250, "percent_of_heat": 3.0}, {"branch": 3, "at": "q = (0, 1/3, 0)", "equivalent_wavevectors": 2, "frequency_cm-1": 64, "speed_km_per_s": 6.1, "lifetime_ps": 94, "percent_of_heat": 2.5}, {"branch": 3, "at": "q = (1/7, 0, 1/13)", "equivalent_wavevectors": 4, "frequency_cm-1": 71, "speed_km_per_s": 6.0, "lifetime_ps": 77, "percent_of_heat": 2.5}, {"branch": 3, "at": "q = (0, 1/3, 1/13)", "equivalent_wavevectors": 4, "frequency_cm-1": 78, "speed_km_per_s": 5.5, "lifetime_ps": 75, "percent_of_heat": 2.4}, {"branch": 5, "at": "q = (1/7, 1/3, 1/13)", "equivalent_wavevectors": 8, "frequency_cm-1": 92, "speed_km_per_s": 4.5, "lifetime_ps": 63, "percent_of_heat": 2.3}, {"branch": 1, "at": "q = (1/7, 1/3, 1/13)", "equivalent_wavevectors": 8, "frequency_cm-1": 60, "speed_km_per_s": 3.8, "lifetime_ps": 83, "percent_of_heat": 2.2}, {"branch": 3, "at": "q = (1/7, 0, 0)", "equivalent_wavevectors": 2, "frequency_cm-1": 54, "speed_km_per_s": 6.4, "lifetime_ps": 93, "percent_of_heat": 2.1}], "heat_capacity_weighted_anharmonic_linewidth_percent_of_frequency": 0.34, "cubic_forces_at_classical_thermal_displacements_percent_of_harmonic": 11, "four_phonon_percent_of_heat_carrying_phonons_scattering": 3, "tunnelling_percent_of_conductivity": 1}, "ground_state": {"method": "r²SCAN", "program": "our DFT code", "energy_above_hull_meV_per_atom": 0, "magnetic_order_without_4f_moments": "none"}, "notes_on_the_results": {"notes": ["The conductivity would be 3% higher without four-phonon scattering, and unchanged in the relaxation-time approximation.", "Our own correction for the longest sound waves, which phono3py's mesh samples poorly, gives 15% of the conductivity.", "By the fitted force constants, the lowest optical mode at Γ is 97 cm⁻¹, moving the atoms mostly along a, with 53% of its kinetic energy on Ho and 43% on W; and the lowest mode of the waves that double the cell, at q = (0, 1/2, 0), is 62 cm⁻¹, moving the atoms mostly along c, with 46% of its kinetic energy on Ho and 46% on W. A mode can be low because its atoms are heavy, so these shares needn't show which atom is held most loosely.", "A separate calculation of its harmonic spectrum, by frozen waves, found no imaginary mode at its own wavevectors."]}, "run_times": {"this_property": ["Drawing of randomly displaced supercells: 3 s on 4 vCPUs (AMD EPYC).", "Our DFT code, r²SCAN single point, 62 runs: from 16 s (72 atoms, 28 k-points) to 92 s (120 atoms, 36 k-points) on 16 vCPUs, summing to 38 min.", "Our DFT code, r²SCAN DFPT permittivity and Born charges with their ground state (24 atoms, 162 k-points, 400-point k-mesh for the field's response in a reduced basis): 6.2 min on 16 vCPUs (AMD EPYC).", "Our DFT code, r²SCAN DFPT permittivity and Born charges with their ground state (24 atoms, 616 k-points, 9,504-point k-mesh for the field's response in a reduced basis): 29 min on 32 vCPUs (Intel Xeon).", "phono3py and FourPhonon, phonon Boltzmann transport with three-phonon scattering and randomly sampled four-phonon processes, after a fit of force constants to given forces (24 atoms, 273 three-phonon q-points): 4.0 min on 16 vCPUs (Intel Xeon).", "Together these used 28 vCPU-hours."]}}